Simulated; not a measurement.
{"formula": "Mg2ZnN2", "space_group": "I4/mmm", "property": "dielectric response", "method": {"name": "r²SCAN perturbation theory, at 0 K", "program": "dft", "known_error": "In our tests against measurements, in r²SCAN, electronic permittivities of main-group and closed-shell compounds were typically 4% too high (65 crystals), and static ones under 20 were 4% off (85, mostly measured at room temperature)."}, "notes": ["In our tests on crystals that have gaps under 1.5 eV and no Pb or Bi, the electronic permittivity was up to 40% off.", "The indices and the reflectance, at normal incidence, hold well below the gap and above the vibrations, and the polarisability is by Clausius and Mossotti's relation. A single permittivity is a mean over directions, and the single index and the reflectance follow from the mean electronic permittivity. The principal indices are listed lowest first, and the birefringence is their spread.", "Tensors have x along a and y in the plane of a and b, and a Born tensor is that of the atom at its site's listed position, with a row for each direction of the field.", "The listed frequencies are harmonic, at Γ and transverse, with each degenerate set given once. Stability away from Γ wasn't calculated."], "caution": "Some of these results are doubtful; see the notes after them.", "values": {"static_permittivity": 12.4, "electronic_permittivity": 6.22, "ionic_permittivity": 6.13, "refractive_index": 2.49, "principal_refractive_indices": [2.379, 2.379, 2.71], "birefringence": 0.332, "reflectance_below_the_gap": 0.183, "electronic_polarisability_Å3_per_formula_unit": 9.0, "static_permittivity_tensor": [[12.7, 0, 0], [0, 12.7, 0], [0, 0, 11.7]], "electronic_permittivity_tensor": [[5.66, 0, 0], [0, 5.66, 0], [0, 0, 7.35]], "born_charges_e": [{"site": "Mg", "mean": 2.05, "tensor": [[2.08, 0, 0], [0, 2.08, 0], [0, 0, 2.0]]}, {"site": "Zn", "mean": 1.03, "tensor": [[0.38, 0, 0], [0, 0.38, 0], [0, 0, 2.33]]}, {"site": "N", "mean": -2.56, "tensor": [[-2.27, 0, 0], [0, -2.27, 0], [0, 0, -3.16]]}], "infrared_active_frequencies_cm-1": [165, 360, 366, 701], "permittivity_that_each_adds": [0.03, 4.66, 0.57, 0.88], "other_optical_frequencies_cm-1": [231, 356, 357, 739], "highest_polar_longitudinal_frequency_cm-1": 823}, "structure": {"cell": {"a": 3.128, "c": 12.132}, "sites": [["Mg", "4e", 0, 0, 0.3277], ["Zn", "2a", 0, 0, 0], ["N", "4e", 0, 0, 0.1504]], "relaxed_in": "r²SCAN", "starting_structure": "a calculated one, made by putting other elements into a structure from the Materials Project or the Crystallography Open Database and relaxing it with the learned potential PET-OMat"}, "ground_state": {"method": "r²SCAN", "program": "dft", "energy_above_hull_meV_per_atom": 62, "magnetic_order": "none"}, "notes_on_the_results": {"notes": ["The k-mesh may be coarse for the vibrations. It wasn't refined further, since a small error in their forces would change the static permittivity by under 4%.", "The least direct gap is only 0.84 eV in r²SCAN, whose gaps are usually too narrow, so the electronic permittivity and the figures that follow from it may be too large. In our tests r²SCAN's ε∞ was 7% above measurement in GaAs, but 29% in Cu₂O, whose band edge has d states.", "Of the 6.13 that the ions add to the mean permittivity, 4.66 comes from the vibration at 360 cm⁻¹ (kinetic energy 69% N and 30% Mg), 0.88 from that at 701 cm⁻¹ (77% N and 22% Zn) and 0.57 from that at 366 cm⁻¹ (64% Mg and 32% Zn). The polar vibrations' mean frequency, weighted by what each adds and taken over inverse squares, is 381 cm⁻¹.", "The lowest optical vibration's kinetic energy is 53% Zn, 36% Mg and 11% N, and the highest one's 100% N.", "The structure's symmetry forbids piezoelectricity.", "The remaining notes are on the crystal's structure and ground state.", "The crystal lies 62 meV per atom above another structure of this formula, one from our own calculations in space group I4/mmm too but with its atoms arranged differently.", "At its size, the gap in r²SCAN is typically 20 to 40% too narrow, by our tests, and can be under half the real one."]}, "run_times": {"this_property": ["r²SCAN DFPT Γ-point phonons, permittivity and Born charges with their ground state (5 atoms, 400 k-points, further k-points of its own for the field's response): 14 s on 16 vCPUs (AMD EPYC)."]}}